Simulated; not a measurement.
{"step": "Ru(C6H6)(chd)* → Ru(cyclo[CCHCHCHCHCH])(chd)* + H*", "covered_by": "H*, 12 in the cell, or 7.5 a nm²", "abbreviations": {"chd": "1,3-cyclohexadiene, C6H8", "C6H6": "benzene, C6H6"}, "face": "Ru(0001)", "about": "Part of a network of reactions for the thermal atomic layer deposition of Ru on itself. The slab was cut from the crystal at rev-vdW-DF2's lattice (a = 2.711, c = 4.276 Å), and is 6.4 Å thick, with its lowest 50% of atoms held. In rev-vdW-DF2's tests of this slab with Cl, CO and an adatom, a finer k-mesh than the energies' moved an energy of adsorption by up to 0.01 eV (0.5%), a wider cell (where the site was the same) by 0.01 eV (0.6%), and more held layers by 0.07 eV (3.3%), where the percentages are of those energies' mean size.", "method": "Plane-wave PAW DFT in our DFT code. rev-vdW-DF2 made the structures and vibrations, from starts that learned potentials proposed, and r²SCAN+rVV10, optB88-vdW and RPBE are single points on those structures. optB88-vdW is close kin to rev-vdW-DF2, so their agreement shows little. RPBE has no dispersion, so it binds large fragments too weakly, to the slab and to each other. A star marks what is adsorbed. Energies are electronic, with no zero-point energy unless they say so. PET-MAD ran with D3 dispersion. The slab is Ru100, with its lowest 50 atoms held, in a cell of 1.59 nm² by 27.5 Å, with a dipole correction. Its k-mesh is 2×2 shifted for structures and 3×3 shifted for energies, which are extrapolated from a Gaussian smearing of 0.2 eV. Each energy had a search for lower electronic states. rev-vdW-DF2's also tested for a magnet, and the other methods have spin only where it found one. In a bond or a structure the slab's atoms are marked (s) and the layer's (l), and z is from the slab's highest atom under the layer alone. Atoms count as bonded within 1.22 times the sum of their covalent radii plus 0.1 Å, and hollows of different stacking aren't told apart. Wavenumbers are with the slab held still, so by the reduced mass the stretch of a bond to one of its atoms is too low, by up to about half where that atom is much the lighter. The layer is held still too, so the stretch of a heavy atom's bond to one of its light atoms can be several times too low. The layer's copies are spectators, and whatever the equation names is added to them. Every structure has that same count, which stay whole on the slab but are arranged anew, and its energy is taken against the layer alone, as its own search arranged it, which needn't be the lowest way. What is added can squeeze the spectators into the rest of a small cell, which can cost more than on a wide face at this coverage. Only a metal atom that is added, bare or in a complex, may bond to spectators, and not if one of its ligands is their like. Any other bond to one counts as another species, and so as another step. Whether such a layer would form, or last at a process's temperature, isn't tested here. Each reactant and product is at its lowest found, in a cell of its own with the whole layer. But Ru(C6H6)(chd)* was sought by landing the free molecule, so a lower form may lie behind a barrier. A path may pass through such a form, and the values still count from the given one.", "the_layer_alone_in_rev-vdW-DF2": {"copies_by_their_bonds": {"H to 3 Ru": 12}}, "search": "The learned potential PET-MAD began 18 scans and 40 guesses with the bonds half made, tried tops in 64 further arrangements of the spectators, and refined the lowest. DFT tried 3 of its lowest paths, and a lower one may exist. Moves between sites, of the spectators too, are taken to be faster than the step.", "known_errors": ["Against 15 barriers of small molecules on Ru, Rh, Ir and NiAl, derived from measurements (three are those of functionals that match molecular beams, one of them RPBE), the mean absolute error was 0.41 eV (46% of the mean size) in rev-vdW-DF2, 0.50 (55%) in r²SCAN+rVV10, 0.35 (39%) in optB88-vdW and 0.16 (18%) in RPBE. On average rev-vdW-DF2 put the 7 from the gas 0.56 eV (77%) too low, the 5 splittings on the surface 0.29 eV (31%) too low and the 3 recombinations 0.28 eV (22%) too high. In rev-vdW-DF2, 29 differences between them of over 0.2 eV (0.87 on average) were 58% off, and 86% had the right sign. So rev-vdW-DF2 missed our pass mark (0.2 eV and 25%, with differences under 50% off and 85% right in sign). RPBE met it. Trends between faces are barely tested. No measured case had a halogen, a precursor or a large ligand, or was on Mo or a silicide.", "In all 26 whole reactions that were checked against tabulated enthalpies (of metal halides, carbonyls and RuO₄), all four methods put the way from the gaseous precursor to the film too far uphill, by a mean 1.6 to 1.9 eV a molecule (47% to 57% of the mean size). Their spread doesn't show this error, and how it's shared among the steps is unknown.", "That check is of clean faces. Among spectators only two values were checked, water's binding among O on Ru and CO's barrier to burning among O on Rh (with 0.44 of a layer, against the measured 0.5), and the mean absolute error was 0.18 eV (20% of the mean size) in rev-vdW-DF2, 0.33 (37%) in r²SCAN+rVV10, 0.18 (21%) in optB88-vdW and 0.27 (30%) in RPBE. These are too few for a pass.", "A lower arrangement may exist. A fragment that is no step's reactant has seldom had such a start.", "Of 161 random states and tops on covered faces, a search twice as long from another seed found one lower by over 0.1 eV for 29 (18%), by 1.12 eV at most, and only a higher one for 25. It found one for 1 of the 2 that had none.", "In 14 random cases with no spin in the narrower cells, VASP's r²SCAN+rVV10 gave the saddles' heights over their two ends within 0.008 eV of this program's on average (1.0% of their mean size), and 0.04 eV at worst."], "outcome": "The top is a saddle that was converged on DFT's forces, with a negative curvature along its mode. DFT relaxations from its two sides gave the structures before and after it. Those could stop at 0.05 eV/Å, so either may be a shelf and no true minimum.", "top_above_the_reactants_eV": {"covered": {"rev-vdW-DF2": 0.83, "r²SCAN+rVV10": 0.9, "optB88-vdW": 0.83, "RPBE": 0.58, "range": "0.32 eV, 41% of their mean size (0.07 eV without RPBE)"}, "clean": {"rev-vdW-DF2": 0.69, "r²SCAN+rVV10": 0.74, "optB88-vdW": 0.68, "RPBE": 0.53}}, "top_above_the_free_molecule_eV": {"covered": {"rev-vdW-DF2": -0.78, "r²SCAN+rVV10": -1.09, "optB88-vdW": -0.7, "RPBE": 0.98, "range": "2.07 eV, 233% of their mean size (0.39 eV without RPBE)", "signs": "differ, but only by RPBE's"}, "clean": {"rev-vdW-DF2": -1.06, "r²SCAN+rVV10": -1.41, "optB88-vdW": -0.97, "RPBE": 0.73}}, "rise_of_the_top_from_the_clean_face_eV": {"rev-vdW-DF2": 0.29, "r²SCAN+rVV10": 0.32, "optB88-vdW": 0.26, "RPBE": 0.24, "range": "0.08 eV, 29% of their mean size (0.06 eV without RPBE)", "signs": "agree"}, "rates": {"about": "By transition-state theory, at kT/h over the highest in free energy of the top and the two sides, with no tunnelling, diffusion or count of equivalent paths. Where two fragments meet, a constant is per site, and is to be multiplied by both coverages. The adsorbate's atoms vibrate harmonically on a rigid slab, with imaginary modes and those under 50 cm⁻¹ raised to that, which understates the entropy of what is loosely bound. They leave out the layer's own vibrations and the entropy of its arrangements. The products apart have no energy here, so no rise to them is counted.", "°C": [200, 300, 400], "forward": {"rev-vdW-DF2_zero_point_change_to_the_top_eV": -0.15, "rev-vdW-DF2_prefactor_over_the_top_at_300_°C_per_s": "9.5e+12", "log10_rate_constant_per_s": {"rev-vdW-DF2": [5.6, 7.0, 7.9], "r²SCAN+rVV10": [4.8, 6.3, 7.4], "optB88-vdW": [5.6, 6.9, 7.9], "RPBE": [8.3, 9.1, 9.8], "range": [3.5, 2.8, 2.4], "range_without_RPBE": [0.8, 0.7, 0.5]}}, "from_the_gas": {"about": "Of an ideal gas that is trapped at every collision, and then either leaves or takes this step, on 15 sites a nm². It assumes a free way to where the path begins, which may be a ready hole in the layer, so the real chance may be orders of magnitude lower.", "collisions_per_site_and_s_at_10_Pa": [5000.0, 4600.0, 4200.0], "log10_chance_per_collision_if_the_way_in_is_free": {"rev-vdW-DF2": [0.0, 0.0, 0.0], "r²SCAN+rVV10": [0.0, 0.0, 0.0], "optB88-vdW": [0.0, 0.0, 0.0], "RPBE": [-13.9, -12.2, -11.0], "range": [13.9, 12.2, 11.0], "range_without_RPBE": [0.0, 0.0, 0.0]}}}, "in_rev-vdW-DF2": {"apart": {"Ru(C6H6)(chd)*": "C to 1 Ru (×4)", "H*": "H to 3 Ru"}, "along_the_path": {"before": {"eV_against_the_top_on_the_structures_mesh": -0.8, "parting_C26–H27_Å": 1.09, "bonded": "C to 1 Ru (×4)"}, "top": {"eV_against_the_top_on_the_structures_mesh": 0.0, "parting_C26–H27_Å": 1.55, "bonded": "C to 1 Ru (×2); C to 3 Ru; H to 1 Ru"}, "after": {"eV_against_the_top_on_the_structures_mesh": -0.68, "parting_C26–H27_Å": 2.9, "bonded": "C to 1 Ru (×2); C to 3 Ru; H to 3 Ru"}}, "at_the_top": {"bonds_to_the_slab_Å": {"C16–Ru(s)": [2.32], "C24–Ru(s)": [2.33], "C26–Ru(s)": [2.09, 2.45, 2.52], "H27–Ru(s)": [1.68]}, "own_bonds_Å": {"Ru1–C2": 2.15, "Ru1–C4": 2.15, "C2–C4": 1.42, "Ru1–C6": 2.17, "C4–C6": 1.44, "C6–C8": 1.52, "C8–C11": 1.54, "Ru1–C14": 2.17, "C2–C14": 1.44, "C11–C14": 1.52, "Ru1–C16": 2.25, "Ru1–C18": 2.19, "C16–C18": 1.44, "Ru1–C20": 2.25, "C18–C20": 1.42, "Ru1–C22": 2.2, "C20–C22": 1.42, "Ru1–C24": 2.24, "C22–C24": 1.44, "Ru1–C26": 2.33, "C16–C26": 1.48, "C24–C26": 1.48}, "bader_charge_e": -0.13, "bader_charges_e": {"Ru1": 0.64, "C2": -0.11, "C4": -0.11, "C6": -0.1, "C8": 0.06, "C11": 0.06, "C14": -0.1, "C16": -0.19, "C18": -0.08, "C20": -0.07, "C22": -0.08, "C24": -0.2, "C26": -0.25}, "work_function_eV": {"the_layer_alone": 5.31, "with_it": 4.33}, "wavenumbers_cm-1": "826i 30 40 41 55 67 109 118 141 153 188 260 303 343 353 359 388 422 429 433 466 516 546 560 580 604 615 740 763 787 815 816 833 840 864 880 883 894 901 923 951 973 985 996 999 1008 1058 1097 1109 1110 1126 1163 1164 1222 1240 1283 1299 1312 1342 1345 1385 1411 1417 1429 1436 1439 1452 1751 2897 2911 2956 2959 2976 3023 3024 3026 3061 3074 3082 3085 3108", "to_the_nearest_spectators_Å": ["H25–H(l) 2.37", "H17–H(l) 2.88", "C20–H(l) 3.28"], "structure_Å": "Ru1 0.00 0.00 4.06; C2 0.77 1.70 5.13; H3 1.34 2.47 4.60; C4 -0.65 1.72 5.17; H5 -1.23 2.51 4.68; C6 -1.24 0.55 5.75; H7 -2.33 0.44 5.62; C8 -0.68 -0.05 7.03; H9 -1.05 0.53 7.90; H10 -1.08 -1.06 7.15; C11 0.86 -0.06 6.98; H12 1.28 0.52 7.82; H13 1.24 -1.09 7.10; C14 1.36 0.51 5.67; H15 2.42 0.36 5.47; C16 -1.27 -0.33 2.23; H17 -2.15 0.33 2.18; C18 -1.33 -1.46 3.12; H19 -2.31 -1.78 3.48; C20 -0.16 -2.17 3.48; H21 -0.23 -3.05 4.13; C22 1.11 -1.66 3.12; H23 2.02 -2.12 3.49; C24 1.23 -0.51 2.25; H25 2.19 0.01 2.22; C26 0.03 0.17 1.73; H27 0.20 1.71 1.73; Ru(s) -1.28 -0.94 -0.02; Ru(s) 1.44 -0.97 -0.03; Ru(s) 0.10 1.44 0.07; H(l) 4.15 0.65 1.04; H(l) -2.65 2.94 1.06; H(l) -1.26 -4.05 1.03"}}, "notes": ["In RPBE the reactant lies above the free molecule at this structure, so barriers and rates from that state mean little there."], "doubts": ["The barrier to getting through the layer from the gas has no estimate here, and may be what limits this step."], "run_times": ["a search for a fragment's layers with the learned potential PET-MAD (138 atoms): 2,236 s on 16 vCPUs (AMD EPYC).", "anneals by molecular dynamics, and relaxations with a learned potential, and not DFT (112 atoms): 96 s on one shared H100.", "relaxations with a learned potential, and not DFT (112 atoms): 1 s on one shared H100.", "rev-vdW-DF2 relaxation of a slab in our DFT code, 4 runs (112 atoms): 59 to 76 s each on 16 vCPUs (AMD EPYC).", "rev-vdW-DF2 single point on a slab in our DFT code, with a search for lower electronic states, 4 runs (112 to 139 atoms): 43 to 1,158 s each on 16 vCPUs (AMD EPYC).", "a search for a fragment's poses with the learned potential PET-MAD (127 atoms): 364 s on 16 vCPUs (AMD EPYC).", "a search for a step's saddles with the learned potential PET-MAD, 2 runs (127 to 139 atoms): 897 to 2,684 s each on 16 vCPUs (AMD EPYC).", "a search for a fragment's poses among spectators with the learned potential PET-MAD (139 atoms): 275 s on 16 vCPUs (AMD EPYC).", "rev-vdW-DF2 search for a saddle and its ends in our DFT code, with the learned potential PET-MAD choosing the steps (139 atoms): 3,367 s on 16 vCPUs (AMD EPYC).", "r²SCAN+rVV10 single point on a slab in our DFT code, with a search for lower electronic states, 2 runs (112 to 139 atoms): 320 to 543 s each on 16 vCPUs (AMD EPYC).", "optB88-vdW single point on a slab in our DFT code, with a search for lower electronic states, 2 runs (112 to 139 atoms): 93 to 165 s each on 16 vCPUs (AMD EPYC).", "RPBE single point on a slab in our DFT code, with a search for lower electronic states, 2 runs (112 to 139 atoms): 63 to 167 s each on 16 vCPUs (AMD EPYC).", "rev-vdW-DF2 force constants of an adsorbate by finite differences in our DFT code, 5 runs (139 atoms): 1,453 to 1,950 s each on 16 vCPUs (AMD EPYC)."]}